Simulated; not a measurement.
{"formula": "FeGeAsO", "space_group": "Pmc2_1", "property": "magnetic ground state among collinear orders", "method": {"name": "r²SCAN", "program": "dft", "known_error": "On metals of V to Ni other than oxides and halides in our tests, it told rightly whether a magnet has a net moment or is an antiferromagnet in 82 of 96, made strong magnets' net moments 14% too large on average, and gave moments to 13 of 22 that have no magnetic order. Its competing phases and elements may have used any of our builds. Put on one zero, their energies agreed within 0.13 meV per atom in nine of ten, but about one magnetic run in fifty ended in another state."}, "notes": ["The moments are spins alone, and a site's is that within a sphere whose radius is about 0.4 of its atom's shortest bond.", "Plain r²SCAN's moments in the antiferromagnetic metals that we tested were about right where the measured ones are large, but 1 to 2 μB too high where those are about 2 μB or less. Plain r²SCAN also gives moments, small or large, to many metals that have no magnetic order."], "caution": "Some of these results are doubtful; see the notes after them.", "values": {"magnetic_order": "antiferromagnetic", "kind_of_order_is_decided_in_this_method": true, "net_moment_μB_per_formula_unit": 0.0, "site_moments_μB": {"Fe": [3.25, -3.25]}, "list_of_orders": [{"order": "the ground state's order (spins opposed in all of the Fe–Fe pairs at 3.54 Å, all at 4.50 Å and all at 4.60 Å)", "energy_meV_per_magnetic_atom": -263}, {"order": "spins opposed in all of the Fe–Fe pairs at 3.54 Å, none at 4.50 Å and all at 4.60 Å", "energy_meV_per_magnetic_atom": -248}, {"order": "spins opposed in all of the Fe–Fe pairs at 3.54 Å, half at 4.50 Å and half at 4.60 Å", "energy_meV_per_magnetic_atom": -175}, {"order": "spins opposed in all of the Fe–Fe pairs at 3.54 Å, all at 4.50 Å and none at 4.60 Å", "energy_meV_per_magnetic_atom": -129}, {"order": "parallel spins", "energy_meV_per_magnetic_atom": 0}]}, "structure": {"cell": {"a": 3.542, "b": 5.68, "c": 7.104}, "sites": [["Fe", "2a", 0, 0.243, 0], ["Ge", "2b", 0.5, 0.2198, 0.4565], ["As", "2a", 0, 0.3756, 0.6688], ["O", "2b", 0.5, 0.1131, 0.0158]], "relaxed_in": "r²SCAN", "starting_structure": "a calculated one from the Open Quantum Materials Database"}, "ground_state": {"method": "r²SCAN", "program": "dft", "energy_above_hull_meV_per_atom": 336}, "notes_on_the_results": {"notes": ["By their coarse meshes of k-points, the list's energies can be several meV off.", "In a separate calculation of its elastic constants at 0 K, a strain lowered the structure's energy, so it came out mechanically unstable. These values are for it undistorted.", "Started from a learned potential's guess instead, DFT relaxes the crystal into another form, with space group Pmma and 16.57 Å³ per atom, which is 34 meV per atom lower, and which the energy above the hull doesn't count. That form is antiferromagnetic, with moments of up to 3.05 μB within atomic spheres.", "Spins are opposed in all of the Fe–Fe pairs at 3.54 Å and in all at 4.50 Å. The spins form alternating (102) layers, 2.5 Å apart.", "This is the lowest state found from 29 collinear starts. The list's distances and energies, per Fe, are from rougher runs with fewer k-points, on one structure close to the final one. With the two compared states relaxed and with the full k-points, this state lies 147 meV per Fe below parallel spins. The list leaves out further states, from −125 up.", "The ground state's bands, in r²SCAN, touch or overlap only slightly, and that functional can close a real gap."]}}